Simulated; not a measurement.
{"formula": "Sr6Si2NF", "space_group": "Fm-3m", "property": "effective masses", "method": {"name": "r²SCAN+rVV10 without spin–orbit coupling or phonons, as the bare bands' conductivity masses, averaged over each edge's carriers at 300 K", "program": "The DFT code and BoltzTraP2 26.3.1"}, "notes": ["The distance to the next band is the least at one k-point, among the states within 0.1 eV of the edge."], "caution": "Some of these results are doubtful; see the notes after them.", "structure": {"cell": {"a": 10.157}, "sites": [["Sr", "24e", 0.2434, 0, 0], ["Si", "8c", 0.25, 0.25, 0.25], ["N", "4a", 0, 0, 0], ["F", "4b", 0.5, 0.5, 0.5]], "relaxed_in": "r²SCAN+rVV10", "starting_structure": "a calculated one from the Alexandria database"}, "values": {"electron_mass_mₑ": 0.11, "electron_density_of_states_mass_mₑ": 0.25, "effective_density_of_conduction_states_at_300_K_per_cm3": 3.1e+18, "conduction_bottom_at": "Γ", "distance_to_the_next_conduction_band_eV": 0.0, "hole_mass_mₑ": 0.1, "hole_density_of_states_mass_mₑ": 0.34, "effective_density_of_valence_states_at_300_K_per_cm3": 4.9e+18, "valence_top_at": "Γ", "distance_to_the_next_valence_band_eV": 0.0}, "ground_state": {"method": "r²SCAN+rVV10", "program": "dft", "energy_above_hull_meV_per_atom": 20, "magnetic_order": "none"}, "notes_on_the_results": {"notes": ["Two bands meet at the conduction bottom.", "Three bands meet at the valence top.", "The gap of these bands, 0.18 eV, is well under HSE06's with spin–orbit coupling, 0.37, so a light band's mass is probably too light.", "A check of the slopes at some points suggests that the interpolation makes the electrons about 7% too light.", "A check of the slopes at some points suggests that the interpolation makes the holes about 7% too light.", "The remaining notes are on the crystal's structure and ground state.", "In r²SCAN+rVV10, a gap as narrow as this crystal's is often half the real one, or less."], "on_the_method": {"known_error": "These bands' gap is far from HSE06's, which our tests don't cover, and a light band's mass can then be off by a factor of two or more."}}, "run_times": {"this_property": ["r²SCAN+rVV10 single point with band energies, 3 runs (10 atoms, 5×5×5 k-mesh): from 11 s (bands at 16 k-points) to 13 s (bands at 38 k-points) on 4 vCPUs (AMD EPYC), summing to 36 s.", "r²SCAN+rVV10 single point with band energies, 3 runs (10 atoms, 5×5×5 k-mesh): from 9 s to 11 s (both of those: bands at 320 k-points) on 16 vCPUs (AMD EPYC), summing to 30 s.", "BoltzTraP2, band interpolation and Boltzmann transport (10 atoms, 5 bands, 176 irreducible k-points): 8 s on 4 vCPUs (AMD EPYC).", "Together these used 11 vCPU-minutes."]}}